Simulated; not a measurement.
{"formula": "SiO2", "space_group": "P4_12_12", "property": "Seebeck coefficient against doping and temperature", "of": {"carriers": "holes"}, "method": {"name": "Boltzmann equation at a constant relaxation time, on HSE06's bands with spin–orbit coupling, as our own script fitted them to its levels and r²SCAN's", "program": "The DFT code and BoltzTraP2 26.3.1"}, "notes": ["BoltzTraP2 interpolated the bands from 118 k-points that symmetry leaves distinct, and misses further points near the edges by about 1 meV.", "Each mass is that of one parabolic band with as many holes and the same conductivity or Seebeck coefficient.", "The values without an axis are for grains of all orientations side by side.", "While one sign of carrier conducts, the coefficient depends on how the relaxation time changes with energy, and not on its length. The second set of values has scattering in proportion to the density of states, which in doped crystals missed measurements by more, nearly always falling short, and sometimes had the wrong sign.", "Doping only moves the Fermi level in the static crystal's bands, which is crude at 10²¹ per cm³. Phonon drag and polarons are left out, and whether the crystal can be so doped or so heated isn't calculated.", "The remaining notes are on the crystal's structure and ground state.", "A real form can lie above another if it is made at high pressure or temperature. DFT can also misrank two forms, as r²SCAN puts rutile above anatase, and hcp Co above bcc.", "The gap in r²SCAN is typically 20 to 30% too narrow, by our tests."], "caution": "Some of these results are doubtful; see the notes after them.", "values": {"net_doping_per_cm3": [1e+18, 1e+19, 1e+20, 1e+21], "seebeck_coefficient_microvolt_per_K": {"300 K": [595, 398, 216, 119], "600 K": [754, 556, 363, 200], "900 K": [825, 626, 430, 242]}, "seebeck_coefficient_with_scattering_by_density_of_states_microvolt_per_K": {"300 K": [515, 318, 134, 16], "600 K": [631, 433, 240, 88], "900 K": [714, 516, 321, 148]}, "seebeck_coefficient_by_axis_microvolt_per_K": {"a": {"300 K": [592, 395, 210, 103], "600 K": [735, 538, 344, 182], "900 K": [808, 610, 413, 228]}, "c": {"300 K": [601, 404, 224, 142], "600 K": [779, 581, 388, 222], "900 K": [843, 645, 448, 257]}}, "conductivity_over_relaxation_time_1e18_per_ohm_m_s": {"300 K": [0.012, 0.12, 1.1, 8.9], "600 K": [0.0094, 0.094, 0.93, 8.4], "900 K": [0.008, 0.08, 0.8, 7.6]}, "conductivity_over_relaxation_time_by_axis_1e18_per_ohm_m_s": {"a": {"300 K": [0.011, 0.11, 1.1, 7.8], "600 K": [0.0081, 0.081, 0.79, 6.8], "900 K": [0.0064, 0.064, 0.63, 5.8]}, "c": {"300 K": [0.013, 0.13, 1.3, 11], "600 K": [0.012, 0.12, 1.2, 12], "900 K": [0.011, 0.11, 1.1, 11]}}, "fermi_level_below_the_valence_band_top_eV": {"300 K": [-0.11, -0.05, 0.02, 0.12], "600 K": [-0.3, -0.18, -0.06, 0.08], "900 K": [-0.52, -0.34, -0.16, 0.03]}, "conductivity_mass_in_electron_masses": {"300 K": [2.3, 2.3, 2.5, 3.2], "600 K": [3.0, 3.0, 3.0, 3.3], "900 K": [3.5, 3.5, 3.5, 3.7]}, "seebeck_mass_in_electron_masses": {"300 K": [2.2, 2.2, 2.4, 4.5], "600 K": [3.8, 3.8, 3.9, 4.8], "900 K": [4.3, 4.3, 4.4, 4.6]}, "highest_power_factor_over_relaxation_time_1e10_W_per_m_K2_s": {"300 K": 13, "600 K": 34, "900 K": 44}, "doping_at_that_power_factor_per_cm3": {"300 K": 1e+21, "600 K": 1e+21, "900 K": 1e+21}, "seebeck_coefficient_at_that_power_factor_microvolt_per_K": {"300 K": 119, "600 K": 200, "900 K": 242}, "gap_of_these_bands_eV": 7.51}, "structure": {"cell": {"a": 4.984, "c": 6.926}, "sites": [["Si", "4a", 0.1982, 0.1982, 0], ["O", "8b", 0.1081, 0.7616, 0.4309]], "relaxed_in": "r²SCAN", "starting_structure": "a measured one from the Crystallography Open Database"}, "ground_state": {"method": "r²SCAN", "program": "dft", "energy_above_hull_meV_per_atom": 7, "magnetic_order": "none"}, "notes_on_the_results": {"notes": ["The bands are r²SCAN's, corrected by a fit to HSE06's own levels at 58 k-points. Near the edges the fit misses a point that is left out of it by about 1 meV, on average.", "The bands have a gap of 7.51 eV, against a gap of 6.34 eV in r²SCAN with spin–orbit coupling.", "Within 0.3 eV of their top, the valence bands have maxima at Γ (one valley) and at R (2 valleys, 0.19 eV lower). Valleys with a barrier of under 15 meV between them count as one.", "The highest power factor is sought among the dopings of 10¹⁷ to 10²¹ per cm³ that give the coefficient the carriers' own sign, and leave the Fermi level within 0.5 eV of the gap. At 300, 600 and 900 K it is still rising at one of those limits.", "The remaining notes are on the crystal's structure and ground state.", "The crystal lies 7 meV per atom above another structure of this formula, a measured one (COD 9005017) in space group P3_221."], "on_the_method": {"known_error": "In our only tests with gaps over 1 eV in r²SCAN, on three oxides and TiCoSb, whose gaps reach 2.2 eV, it fell short of all 14 measured coefficients, typically by a third."}}, "run_times": {"this_property": ["r²SCAN+SOC single point with band energies, 4 runs (12 atoms, 64 k-points): from 9 s (bands at 10 k-points) to 19 s (bands at 93 k-points) on 16 vCPUs (AMD EPYC), summing to 53 s.", "Gaussian-process model of a hybrid's correction to the bands, 3 runs: 1 to 2 s each on 4 vCPUs (AMD EPYC), summing to 5 s.", "HSE06+SOC single point with band energies, 2 runs (12 atoms, 32 k-points, light settings): 2.4 min (bands at 20 k-points) and 3.3 min (bands at 28 k-points) on 16 vCPUs (AMD EPYC).", "BoltzTraP2, band interpolation and Boltzmann transport (12 atoms, 14 bands, 118 irreducible k-points): 5 s on 4 vCPUs (AMD EPYC).", "BoltzTraP2, band interpolation and search for valleys (12 atoms, 14 bands, 118 irreducible k-points): 2 s on 4 vCPUs (AMD EPYC).", "Together these used 1.8 vCPU-hours."]}}